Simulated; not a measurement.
{"material": "β-AlIn₀.₂₅Ga₀.₇₅O₃/β-Al₀.₇₅Ga₁.₂₅O₃ on β-Ga₂O₃(001)", "family": "junctions of β-Ga₂O₃'s alloys", "design": {"substrate": "beta-Ga2O3", "face": "001", "first": "beta-AlIn0.25Ga0.75O3", "second": "beta-Al0.75Ga1.25O3"}, "junction": "β-AlIn₀.₂₅Ga₀.₇₅O₃/β-Al₀.₇₅Ga₁.₂₅O₃ on β-Ga₂O₃(001)", "structure": "β-gallia", "substrate": "β-Ga₂O₃", "face": "(001)", "method": {"program": "dft", "version": "0.2.0 for most permittivities and relaxations of superlattices", "settings": "PAW at 520 eV. Each layer is relaxed in r²SCAN as a strained bulk crystal. Its band edges are those of a dielectric-dependent hybrid, which is PBE0 with its share of exact exchange set once to the inverse of the layer's electronic permittivity in r²SCAN. r²SCAN adds the shifts from a finer k-mesh and from spin–orbit coupling. The potentials at the atoms of an r²SCAN superlattice line up the two layers, whose middles are held while the interfaces relax, and the barriers are the mean of its two interfaces'."}, "check_against_measurements": {"summary": "The barrier for electrons was compared with 10 measured junctions of β-(Al,Ga)₂O₃ on β-Ga₂O₃ (Bhuiyan et al., 2020, 2021 and 2023; Wakabayashi et al., 2018), each a valence offset from photoemission plus measured gaps, with up to 52% Al, which was rounded to eighths. Its mean error was 0.07 eV in a value and 0.12 eV in a change between two junctions, but nine of the ten come from one laboratory and are uncertain by 0.15 to 0.2 eV, and four are on (100), which isn't offered here since its calculated value depends by up to 0.2 eV on where the alloy's cell is cut. The barrier for holes, on which the type of alignment rests, failed its check, and the face's effect, alloys with In or more Al, other substrates and the gaps are unchecked.", "properties": {"barrier for electrons": {"bar": "met", "least_change_taken_as_resolved": "0.2 eV"}}, "failed": {"barrier for holes": "an error in a change of 0.133 eV, against a bar of 0.06 and 0.125 for predicting no change"}}, "warnings": "An alloy is one small ordered cell, the interfaces are undoped, and the atoms don't vibrate. Whether a layer could be grown, or would relax its strain, separate or take another structure, is untested.", "definitions": "The barrier for electrons is the second layer's conduction edge less the first's, and that for holes is the first's valence edge less the second's. Of the four methods, the last is the result, and the only one that the check against measurements speaks of. The substrate only sets the lattice in the plane. Strain is positive under tension, against a lattice that in an alloy is interpolated linearly between calculated ones.", "barriers_from_the_first_layer_into_the_second_eV": {"r²SCAN": {"electrons": 0.086, "holes": -0.049}, "HSE06": {"electrons": 0.12, "holes": -0.055}, "dielectric-dependent hybrid": {"electrons": 0.104, "holes": -0.096}, "that hybrid with spin–orbit coupling": {"electrons": 0.103, "holes": -0.096}}, "calculated_alignment": "between straddling and staggered, as one barrier is under 0.1 eV", "layers": [{"material": "β-AlIn₀.₂₅Ga₀.₇₅O₃", "is_an_ordered_model_of_an_alloy": true, "strains_along_the_cell_vectors_in_the_plane_percent": [0.34, 0.6], "principal_strains_in_the_plane_percent": [0.34, 0.6], "strain_along_the_growth_percent": 0.02, "mean_bonds_A": {"In–O": 2.133, "Al–O": 1.958, "Ga–O in tetrahedra": 1.843, "Al–O in tetrahedra": 1.798}, "electronic_permittivity_r2scan": 3.4, "share_of_exact_exchange": 0.294, "orbitals_of_the_edges_r2scan": {"valence": {"O 2p": 0.98, "Al 3p": 0.007}, "conduction": {"O 2s": 0.285, "O 2p": 0.09, "In 5s": 0.163, "Al 3s": 0.141, "Al 3p": 0.008, "Ga 4s": 0.298, "Ga 4p": 0.011}}, "gap_eV": {"r²SCAN": 3.428, "HSE06": 4.528, "dielectric-dependent hybrid": 5.705, "that hybrid with spin–orbit coupling": 5.706}, "structure_before_relaxing_A": {"symbols": ["O", "O", "O", "O", "O", "O", "O", "O", "O", "O", "O", "O", "In", "Al", "Al", "Al", "Ga", "Ga", "Al", "Ga"], "cell": [[12.254, 0.0, 0.0], [0.0, 3.039, 0.0], [-1.336968, 0.0, 5.59338]], "positions": [[1.874844, 0.0, 0.615272], [8.001844, 1.5195, 0.615272], [5.734383, 0.0, 1.437499], [11.861383, 1.5195, 1.437499], [9.549803, 0.0, 2.444307], [3.422803, 1.5195, 2.444307], [1.367229, 0.0, 3.149073], [7.494229, 1.5195, 3.149073], [5.182649, 0.0, 4.155881], [-0.944351, 1.5195, 4.155881], [9.042189, 0.0, 4.978108], [2.915189, 1.5195, 4.978108], [7.667832, 0.0, 1.756321], [1.540832, 1.5195, 1.756321], [3.2492, 0.0, 3.837059], [9.3762, 1.5195, 3.837059], [10.877062, 0.0, 1.146643], [4.750062, 1.5195, 1.146643], [0.039971, 0.0, 4.446737], [6.166971, 1.5195, 4.446737]]}, "structure_after_relaxing_A": {"symbols": ["O", "O", "O", "O", "O", "O", "O", "O", "O", "O", "O", "O", "In", "Al", "Al", "Al", "Ga", "Ga", "Al", "Ga"], "cell": [[12.254, 0.0, 0.0], [0.0, 3.039, 0.0], [-1.364949, 0.0, 5.610081]], "positions": [[1.808498, -0.0, 0.628786], [8.062343, 1.5195, 0.449334], [5.549561, -0.0, 1.362274], [11.947507, 1.5195, 1.499186], [9.696151, 0.0, 2.585628], [3.280902, 1.5195, 2.424053], [1.323047, 0.0, 3.18944], [7.573299, 1.5195, 3.324732], [5.024516, -0.0, 4.069079], [-0.863405, 1.5195, 4.240755], [9.226523, 0.0, 5.025425], [2.862748, 1.5195, 4.87673], [7.638249, 0.0, 1.789975], [1.497318, 1.5195, 1.775201], [3.146693, -0.0, 3.775803], [9.518249, 1.5195, 3.940424], [10.962778, 0.0, 1.209704], [4.560735, 1.5195, 1.061605], [0.041954, 0.0, 4.493204], [6.032838, 1.5195, 4.379474]]}}, {"material": "β-Al₀.₇₅Ga₁.₂₅O₃", "is_an_ordered_model_of_an_alloy": true, "strains_along_the_cell_vectors_in_the_plane_percent": [1.39, 1.6], "principal_strains_in_the_plane_percent": [1.39, 1.6], "strain_along_the_growth_percent": -0.91, "mean_bonds_A": {"Al–O": 1.951, "Ga–O": 2.001, "Ga–O in tetrahedra": 1.852}, "electronic_permittivity_r2scan": 3.47, "share_of_exact_exchange": 0.288, "orbitals_of_the_edges_r2scan": {"valence": {"O 2p": 0.985, "Ga 3d": 0.01}, "conduction": {"O 2s": 0.305, "O 2p": 0.051, "Al 3s": 0.136, "Ga 4s": 0.499, "Ga 4p": 0.007}}, "gap_eV": {"r²SCAN": 3.466, "HSE06": 4.593, "dielectric-dependent hybrid": 5.713, "that hybrid with spin–orbit coupling": 5.714}, "structure_before_relaxing_A": {"symbols": ["O", "O", "O", "O", "O", "O", "O", "O", "O", "O", "O", "O", "Al", "Al", "Al", "Ga", "Ga", "Ga", "Ga", "Ga"], "cell": [[12.254, 0.0, 0.0], [0.0, 3.039, 0.0], [-1.366191, 0.0, 5.520521]], "positions": [[1.871629, 0.0, 0.607257], [7.998629, 1.5195, 0.607257], [5.726873, 0.0, 1.418774], [11.853873, 1.5195, 1.418774], [9.537033, 0.0, 2.412468], [3.410033, 1.5195, 2.412468], [1.350777, 0.0, 3.108053], [7.477777, 1.5195, 3.108053], [5.160936, 0.0, 4.101747], [-0.966064, 1.5195, 4.101747], [9.01618, 0.0, 4.913264], [2.88918, 1.5195, 4.913264], [7.658656, 0.0, 1.733444], [1.531656, 1.5195, 1.733444], [3.229153, 0.0, 3.787077], [9.356153, 1.5195, 3.787077], [10.871071, 0.0, 1.131707], [4.744071, 1.5195, 1.131707], [0.016738, 0.0, 4.388814], [6.143738, 1.5195, 4.388814]]}, "structure_after_relaxing_A": {"symbols": ["O", "O", "O", "O", "O", "O", "O", "O", "O", "O", "O", "O", "Al", "Al", "Al", "Ga", "Ga", "Ga", "Ga", "Ga"], "cell": [[12.254, 0.0, 0.0], [0.0, 3.039, 0.0], [-1.423292, 0.0, 5.519195]], "positions": [[1.825313, -0.0, 0.659228], [7.900598, 1.5195, 0.622212], [5.755457, 0.0, 1.426624], [11.926111, 1.5195, 1.457805], [9.458773, -0.0, 2.363012], [3.350921, 1.5195, 2.402538], [1.378149, 0.0, 3.118482], [7.427922, 1.5195, 3.07997], [5.038963, -0.0, 4.065921], [-1.004961, 1.5195, 4.092087], [8.993868, 0.0, 4.934544], [2.890735, 1.5195, 4.872104], [7.610368, -0.0, 1.720552], [1.530767, 1.5195, 1.757327], [3.196679, 0.0, 3.770167], [9.319588, 1.5195, 3.781582], [10.911313, 0.0, 1.178466], [4.745164, 1.5195, 1.137482], [-0.000288, 0.0, 4.392898], [6.051638, 1.5195, 4.358943]]}}], "superlattice": {"thicknesses_A": {"β-Al₀.₇₅Ga₁.₂₅O₃": 13.8, "β-AlIn₀.₂₅Ga₀.₇₅O₃": 14.0}, "atoms_held": [1, 4, 7, 10, 13, 16, 19, 21, 23, 25, 26, 28, 31, 34, 37, 39, 41, 44, 46, 48, 51, 53, 54, 56, 58, 60, 63, 66, 69, 72, 75, 78, 80, 82, 85, 88, 91, 93, 95, 98], "structure_before_relaxing_A": {"symbols": ["O", "O", "O", "O", "O", "O", "O", "O", "O", "O", "O", "O", "O", "O", "O", "O", "O", "O", "O", "O", "O", "O", "O", "O", "O", "O", "O", "O", "O", "O", "Al", "Al", "Al", "Al", "Al", "Al", "Al", "Al", "Ga", "Ga", "Ga", "Ga", "Ga", "Ga", "Ga", "Ga", "Ga", "Ga", "Ga", "Ga", "O", "O", "O", "O", "O", "O", "O", "O", "O", "O", "O", "O", "O", "O", "O", "O", "O", "O", "O", "O", "O", "O", "O", "O", "O", "O", "O", "O", "O", "O", "In", "In", "Al", "Al", "Al", "Al", "Al", "Al", "Al", "Al", "Ga", "Ga", "Ga", "Ga", "Al", "Al", "Al", "Ga", "Ga", "Ga"], "cell": [[12.254, 0.0, 0.0], [0.0, 3.039, 0.0], [5.283397, 0.0, 27.82319]], "positions": [[1.825313, 0.0, 0.659228], [12.656021, 0.0, 6.178423], [11.232729, 0.0, 11.697618], [7.900598, 1.5195, 0.622212], [6.477306, 1.5195, 6.141407], [5.054014, 1.5195, 11.660602], [5.755457, 0.0, 1.426624], [4.332165, 0.0, 6.945819], [2.908873, 0.0, 12.465014], [11.926111, 1.5195, 1.457805], [10.502819, 1.5195, 6.977], [9.079527, 1.5195, 12.496195], [9.458773, 0.0, 2.363012], [8.035481, 0.0, 7.882207], [6.612189, 0.0, 13.401402], [3.350921, 1.5195, 2.402538], [1.927629, 1.5195, 7.921733], [12.758337, 1.5195, 13.440928], [1.378149, 0.0, 3.118482], [12.208857, 0.0, 8.637677], [7.427922, 1.5195, 3.07997], [6.00463, 1.5195, 8.599165], [5.038963, 0.0, 4.065921], [3.615671, 0.0, 9.585116], [11.249039, 1.5195, 4.092087], [9.825747, 1.5195, 9.611282], [8.993868, 0.0, 4.934544], [7.570576, 0.0, 10.453739], [2.890735, 1.5195, 4.872104], [13.721443, 1.5195, 10.391299], [7.610368, 0.0, 1.720552], [6.187076, 0.0, 7.239747], [4.763784, 0.0, 12.758942], [1.530767, 1.5195, 1.757327], [12.361475, 1.5195, 7.276522], [10.938183, 1.5195, 12.795717], [3.196679, 0.0, 3.770167], [1.773387, 0.0, 9.289362], [9.319588, 1.5195, 3.781582], [7.896296, 1.5195, 9.300777], [10.911313, 0.0, 1.178466], [9.488021, 0.0, 6.697661], [8.064729, 0.0, 12.216856], [4.745164, 1.5195, 1.137482], [3.321872, 1.5195, 6.656677], [14.15258, 1.5195, 12.175872], [12.253712, 0.0, 4.392898], [10.83042, 0.0, 9.912093], [6.051638, 1.5195, 4.358943], [4.628346, 1.5195, 9.878138], [9.821794, 0.0, 17.231814], [8.456845, 0.0, 22.841895], [3.821639, 1.5195, 17.052362], [14.71069, 1.5195, 22.662443], [13.562857, 0.0, 17.965302], [12.197908, 0.0, 23.575383], [7.706803, 1.5195, 18.102214], [6.341854, 1.5195, 23.712295], [5.455447, 0.0, 19.188656], [16.344498, 0.0, 24.798737], [11.294198, 1.5195, 19.027081], [9.929249, 1.5195, 24.637162], [10.701292, 0.0, 14.182387], [9.336343, 0.0, 19.792468], [7.971394, 0.0, 25.402549], [4.697544, 1.5195, 14.317679], [15.586595, 1.5195, 19.92776], [14.221646, 1.5195, 25.537841], [14.402761, 0.0, 15.062026], [13.037812, 0.0, 20.672107], [11.672863, 0.0, 26.282188], [8.51484, 1.5195, 15.233702], [7.149891, 1.5195, 20.843783], [5.784942, 1.5195, 26.453864], [6.350768, 0.0, 16.018372], [4.985819, 0.0, 21.628453], [15.87487, 0.0, 27.238534], [12.240993, 1.5195, 15.869677], [10.876044, 1.5195, 21.479758], [9.511095, 1.5195, 27.089839], [15.651545, 0.0, 18.393003], [14.286596, 0.0, 24.003084], [9.510614, 1.5195, 18.378229], [8.145665, 1.5195, 23.98831], [12.524938, 0.0, 14.76875], [11.159989, 0.0, 20.378831], [9.79504, 0.0, 25.988912], [6.642494, 1.5195, 14.933371], [5.277545, 1.5195, 20.543452], [16.166596, 1.5195, 26.153533], [6.722074, 0.0, 17.812732], [5.357125, 0.0, 23.422813], [12.574031, 1.5195, 17.664633], [11.209082, 1.5195, 23.274714], [9.420199, 0.0, 15.486151], [8.05525, 0.0, 21.096232], [6.690301, 0.0, 26.706313], [3.157083, 1.5195, 15.372421], [14.046134, 1.5195, 20.982502], [12.681185, 1.5195, 26.592583]]}, "structure_after_relaxing_A": {"symbols": ["O", "O", "O", "O", "O", "O", "O", "O", "O", "O", "O", "O", "O", "O", "O", "O", "O", "O", "O", "O", "O", "O", "O", "O", "O", "O", "O", "O", "O", "O", "Al", "Al", "Al", "Al", "Al", "Al", "Al", "Al", "Ga", "Ga", "Ga", "Ga", "Ga", "Ga", "Ga", "Ga", "Ga", "Ga", "Ga", "Ga", "O", "O", "O", "O", "O", "O", "O", "O", "O", "O", "O", "O", "O", "O", "O", "O", "O", "O", "O", "O", "O", "O", "O", "O", "O", "O", "O", "O", "O", "O", "In", "In", "Al", "Al", "Al", "Al", "Al", "Al", "Al", "Al", "Ga", "Ga", "Ga", "Ga", "Al", "Al", "Al", "Ga", "Ga", "Ga"], "cell": [[12.254, 0.0, 0.0], [0.0, 3.039, 0.0], [5.283397, 0.0, 27.82319]], "positions": [[1.790603, -0.0, 0.584743], [12.656021, 0.0, 6.178423], [11.20466, -0.0, 11.722316], [7.879292, 1.5195, 0.63111], [6.477306, 1.5195, 6.141407], [5.092992, 1.5195, 11.681582], [5.746178, -0.0, 1.401505], [4.332165, 0.0, 6.945819], [2.941388, 0.0, 12.501923], [11.923083, 1.5195, 1.489494], [10.502819, 1.5195, 6.977], [9.060532, 1.5195, 12.500576], [9.454755, -0.0, 2.355248], [8.035481, 0.0, 7.882207], [6.66914, 0.0, 13.493621], [3.341012, 1.5195, 2.374373], [1.927629, 1.5195, 7.921733], [12.742784, 1.5195, 13.440628], [1.378172, 0.0, 3.106034], [12.208857, 0.0, 8.637677], [7.424482, 1.5195, 3.081444], [6.00463, 1.5195, 8.599165], [5.036569, -0.0, 4.054903], [3.615671, 0.0, 9.585116], [11.244335, 1.5195, 4.106447], [9.825747, 1.5195, 9.611282], [8.993868, 0.0, 4.934544], [7.564151, -0.0, 10.460201], [2.890735, 1.5195, 4.872104], [13.731766, 1.5195, 10.405849], [7.600159, -0.0, 1.732327], [6.187076, 0.0, 7.239747], [4.826545, 0.0, 12.802444], [1.527505, 1.5195, 1.710776], [12.361475, 1.5195, 7.276522], [10.901717, 1.5195, 12.825694], [3.185075, -0.0, 3.759024], [1.773387, 0.0, 9.289362], [9.324439, 1.5195, 3.780075], [7.896296, 1.5195, 9.300777], [10.922692, 0.0, 1.179566], [9.488021, 0.0, 6.697661], [8.055825, -0.0, 12.226638], [4.732504, 1.5195, 1.109493], [3.321872, 1.5195, 6.656677], [14.167664, 1.5195, 12.191133], [12.253712, 0.0, 4.392898], [10.829601, -0.0, 9.926501], [6.051638, 1.5195, 4.358943], [4.635444, 1.5195, 9.894154], [9.800235, -0.0, 17.217794], [8.456845, 0.0, 22.841895], [3.853852, 1.5195, 17.040604], [14.71069, 1.5195, 22.662443], [13.562857, 0.0, 17.965302], [12.196119, -0.0, 23.564502], [7.706803, 1.5195, 18.102214], [6.348937, 1.5195, 23.719307], [5.455447, 0.0, 19.188656], [16.331393, -0.0, 24.782425], [11.294198, 1.5195, 19.027081], [9.942721, 1.5195, 24.653375], [10.720745, 0.0, 14.210397], [9.336343, 0.0, 19.792468], [7.995134, 0.0, 25.421227], [4.687975, 1.5195, 14.159881], [15.586595, 1.5195, 19.92776], [14.216237, 1.5195, 25.572917], [14.437707, 0.0, 15.105819], [13.037812, 0.0, 20.672107], [11.719856, 0.0, 26.297511], [8.467901, 1.5195, 15.184357], [7.149891, 1.5195, 20.843783], [5.767771, 1.5195, 26.427364], [6.313012, -0.0, 15.984497], [4.985819, 0.0, 21.628453], [15.851111, -0.0, 27.212992], [12.254423, 1.5195, 15.880595], [10.876044, 1.5195, 21.479758], [9.592379, 1.5195, 27.141354], [15.651545, 0.0, 18.393003], [14.267155, -0.0, 24.015084], [9.510614, 1.5195, 18.378229], [8.160679, 1.5195, 23.997088], [12.573041, 0.0, 14.799551], [11.159989, 0.0, 20.378831], [9.834136, 0.0, 26.023805], [6.55887, 1.5195, 14.877635], [5.277545, 1.5195, 20.543452], [16.151784, 1.5195, 26.13167], [6.712031, -0.0, 17.791791], [5.357125, 0.0, 23.422813], [12.581488, 1.5195, 17.671524], [11.209082, 1.5195, 23.274714], [9.38762, -0.0, 15.47651], [8.05525, 0.0, 21.096232], [6.676669, -0.0, 26.674918], [3.222508, 1.5195, 15.335499], [14.046134, 1.5195, 20.982502], [12.704625, 1.5195, 26.688902]]}}, "run_times": ["r²SCAN relaxation of a strained layer in the DFT code, 2 runs (20 atoms): 44 to 57 s each on 16 vCPUs (AMD EPYC, Intel Xeon).", "r²SCAN bands and permittivity of a strained layer in the DFT code, 2 runs (20 atoms): 68 to 188 s each on 16 vCPUs (AMD EPYC).", "r²SCAN, HSE06, dielectric-dependent hybrid and spin–orbit levels of a strained layer in the DFT code, 2 runs (20 atoms): 65 to 96 s each on 16 vCPUs (AMD EPYC).", "r²SCAN relaxation of the superlattice (100 atoms): 200 s on 16 vCPUs (Intel Xeon)."]}